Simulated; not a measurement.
{"material": "amorphous SiO₂/largely crystalline HfO₂ with an oxide layer of 75% Ca and 25% W", "family": "dipole layers between amorphous silica and largely crystalline hafnia", "design": {"dopant": "W", "codopant": "Ca", "share": 75}, "added_cations_1e14_per_cm2": {"Ca": 5.44, "W": 1.81}, "method": "Learned potentials made this structure. NEP89 quenched the two films, and PET-MAD relaxed them, and then, with every mass set to 25 u, melted the middle of the stack at 5000 K, held it at 3200 K for 4.5 ps, cooled it to 1400 K in 9 ps and then to 100 K, and relaxed it. r²SCAN at 500 eV (PAW, Γ point, dipole correction) then relaxed it for up to 12 steps, towards 0.12 eV/Å. Atoms tagged 0 stayed where the potentials put them, and those tagged 2 moved as one body. The undoped stacks' and crystalline oxides' values were calculated beforehand in the DFT code, with the same PAW files. A threshold shift is the vacuum step of a blank, which is the same stack with a layer of HfO₂, less this stack's.", "check_against_measurements": "This method missed its check: for six elements, differences between mean shifts were 0.32 V off, where 0.25 was allowed and predicting no change gives 0.44. That supports a large change's direction, and not its size. The other quantities are unchecked. No measured shift was compared for Ca. No measured shift was compared for W.", "limits": "There is no silicon channel, gate metal or fixed charge, and the layer was put at the interface by hand. The potentials have no explicit long-range electrostatics. PET-MAD's energies favour large dipoles more than r²SCAN's do, so it probably exaggerates differences between layers. The slab's free faces can set its gap. The melt's height is fixed by an assumed volume for each oxide, which the added thickness mostly repeats.", "note": "This is one small glass. Its step scatters from glass to glass by 0.6 to 1.2 V, depending on the layer, so only the mean of many is a prediction. A state's shares are as the DFT code divides it among the atoms, and another division would give other shares.", "zero_of_the_shifts": "The blank only adds HfO₂ to HfO₂, which should shift nothing, yet its vacuum step lies 0.26 ± 0.05 V from that of the stack with no layer, for an unknown cause. So the zero of these shifts is unsure by about that much, and those from the blank were mostly more negative than the measured ones.", "threshold_shift_of_all_cells_V": {"mean": -0.67, "standard_error": 0.084, "cells": 128, "mean_from_the_stack_with_no_layer": -0.406}, "r2SCAN": {"vacuum_step_hafnia_less_silica_eV": 1.278, "slab_gap_eV": 2.778, "highest_filled_state_shares": {"O": 0.94, "Si": 0.0, "Hf": 0.06, "Ca": 0.0, "W": 0.0}, "lowest_empty_state_shares": {"O": 0.38, "Si": 0.0, "Hf": 0.04, "Ca": 0.01, "W": 0.57}, "threshold_shift_V": -2.695, "largest_force_left_eV_per_angstrom": 0.242, "dopants": {"Ca": {"effective_coordination_number": 4.44, "oxygen_bond_angstrom": 2.336, "share_of_its_oxygens_on_Si": 0.58, "share_of_its_oxygens_on_Hf": 0.62}, "W": {"effective_coordination_number": 4.51, "oxygen_bond_angstrom": 1.832, "share_of_its_oxygens_on_Si": 0.0, "share_of_its_oxygens_on_Hf": 0.8}}, "Si_O_Si_bridges": 40, "oxygens_on_one_Si": 16, "O_O_bonds": 0}, "structure_from_the_learned_potentials": {"cell_angstrom": [10.5, 10.5, 29.0], "elements": "O O O O O O Si O O O O O Si Si O O Si O O Si O O Si Si O O O Si O Si Si O O O O O Si O O O Si O O Si Si Si O Si Si Si Si Si O O Si Si O O O O O Si O O Si O O O O O O O Hf O Hf Hf O Hf Hf Hf O Hf O O O O O O O Hf Hf O Hf Hf O O O O Hf O O O Hf O O O O Hf O O O O O Hf O O O Hf Hf Hf O Hf O O O Hf Hf O O O O O O O O O O Hf Hf O O O Hf O O O O O Ca O O Ca W Ca Ca O O Ca O Ca O W O O", "tags": "11011101000011110100001111110101011001101010001011111001111110011000000121112121222212212121211121221121211211122111211112222122112212222121112211111111111111111111", "positions_angstrom": [[8.763, 4.436, 10.583], [2.67, 0.025, 13.037], [5.738, 10.232, 6.196], [6.53, 0.334, 11.221], [3.534, 0.95, 15.29], [4.603, 1.776, 10.312], [6.43, 6.566, 7.424], [2.125, 5.703, 11.271], [1.25, 0.537, 7.309], [0.655, 1.933, 5.189], [3.642, 8.702, 6.634], [6.142, 5.999, 8.946], [8.903, 5.461, 11.875], [5.286, 7.098, 9.851], [10.068, 1.205, 8.957], [6.007, 8.543, 9.996], [0.728, 7.141, 7.825], [2.246, 1.872, 9.308], [9.621, 7.134, 5.279], [8.644, 1.46, 8.164], [10.139, 5.967, 7.583], [3.02, 0.403, 5.516], [6.348, 6.931, 12.399], [0.229, 1.936, 11.881], [8.471, 9.162, 10.835], [9.107, 1.996, 11.571], [10.172, 6.468, 11.593], [0.064, 2.662, 16.938], [0.461, 9.756, 5.084], [6.939, 9.286, 11.118], [0.999, 1.764, 8.346], [5.098, 6.542, 11.372], [2.16, 6.698, 7.173], [0.878, 7.387, 9.427], [6.679, 2.958, 11.462], [4.944, 6.432, 6.71], [1.363, 0.512, 5.693], [7.856, 2.417, 9.178], [0.436, 1.823, 13.456], [7.773, 0.113, 7.937], [3.54, 0.886, 9.52], [8.379, 9.39, 5.767], [8.837, 4.656, 13.241], [7.14, 9.61, 6.824], [4.124, 10.233, 6.574], [3.674, 7.267, 7.345], [5.135, 1.622, 13.035], [10.28, 2.947, 6.174], [1.1, 6.933, 11.043], [5.199, 9.22, 17.068], [2.041, 9.996, 11.7], [8.116, 2.981, 10.686], [1.076, 4.892, 13.6], [0.056, 8.493, 7.23], [9.87, 8.713, 5.777], [5.658, 1.646, 11.549], [0.75, 0.469, 11.253], [1.466, 8.442, 11.61], [6.286, 6.161, 13.781], [3.322, 4.212, 18.071], [0.921, 3.299, 11.333], [9.252, 5.818, 6.226], [8.962, 2.128, 6.712], [6.367, 8.58, 12.543], [1.794, 4.391, 12.302], [9.746, 4.379, 5.583], [3.961, 7.389, 8.94], [6.796, 8.162, 7.488], [7.65, 5.815, 6.632], [4.055, 0.388, 8.067], [0.745, 3.134, 7.489], [3.036, 10.106, 10.386], [5.191, 6.723, 22.386], [4.234, 6.108, 15.094], [4.84, 1.924, 16.526], [6.289, 6.76, 15.734], [5.19, 2.839, 23.86], [6.759, 8.986, 19.869], [3.44, 4.135, 23.49], [2.334, 2.128, 14.321], [1.691, 2.839, 23.862], [6.942, 9.386, 23.487], [10.441, 0.356, 22.101], [6.94, 2.885, 21.905], [0.281, 3.911, 18.013], [5.193, 8.091, 23.857], [5.19, 0.031, 23.912], [6.463, 2.939, 15.281], [3.439, 2.884, 21.905], [3.519, 7.834, 19.602], [3.441, 9.385, 23.487], [6.26, 2.477, 17.808], [6.938, 4.135, 23.489], [1.541, 5.461, 18.592], [1.716, 4.092, 20.076], [1.836, 1.522, 20.258], [3.441, 0.357, 22.098], [8.001, 3.94, 18.79], [8.689, 6.721, 22.387], [10.444, 8.135, 21.901], [9.652, 9.201, 17.902], [1.768, 5.431, 16.316], [10.441, 9.383, 23.488], [5.75, 0.136, 16.517], [3.442, 5.608, 22.1], [6.214, 8.27, 17.991], [3.248, 6.645, 17.965], [1.69, 6.721, 22.385], [8.536, 7.63, 20.079], [10.419, 8.084, 15.32], [3.059, 3.467, 12.803], [8.691, 8.09, 23.858], [8.69, 0.032, 23.916], [6.936, 2.349, 19.692], [1.738, 6.822, 20.217], [1.891, 9.282, 19.644], [10.442, 2.883, 21.908], [0.177, 2.623, 19.727], [10.48, 8.166, 19.538], [3.701, 3.223, 19.803], [9.198, 0.208, 15.322], [5.192, 1.472, 22.387], [3.442, 8.134, 21.903], [1.69, 5.281, 23.913], [5.19, 5.281, 23.914], [7.446, 3.902, 16.833], [1.691, 1.471, 22.389], [8.692, 2.84, 23.862], [5.178, 6.914, 20.3], [5.461, 4.011, 19.949], [8.687, 5.281, 23.916], [6.939, 5.607, 22.1], [10.456, 1.503, 18.043], [6.944, 8.136, 21.902], [1.69, 8.089, 23.856], [6.943, 0.359, 22.099], [1.692, 0.03, 23.915], [3.362, 0.228, 19.51], [10.44, 4.135, 23.491], [3.758, 3.545, 15.538], [4.8, 9.449, 20.19], [8.855, 1.907, 20.341], [8.693, 1.472, 22.39], [10.438, 5.607, 22.102], [5.001, 8.386, 15.692], [4.933, 1.553, 20.316], [7.152, 0.254, 19.362], [7.703, 8.342, 15.688], [10.186, 9.47, 9.793], [3.818, 9.372, 17.929], [0.043, 6.713, 18.287], [5.189, 3.963, 13.673], [3.534, 5.22, 16.47], [6.738, 5.729, 19.332], [10.164, 5.671, 15.09], [7.672, 6.5, 11.618], [9.216, 3.11, 16.112], [4.715, 10.035, 14.064], [5.648, 5.321, 17.059], [8.608, 2.26, 14.15], [1.242, 2.53, 15.878], [9.256, 9.129, 16.116], [7.998, 5.701, 16.106], [3.621, 1.716, 18.177]]}, "structure_after_r2SCAN": {"cell_angstrom": [10.5, 10.5, 29.0], "elements": "O O O O O O Si O O O O O Si Si O O Si O O Si O O Si Si O O O Si O Si Si O O O O O Si O O O Si O O Si Si Si O Si Si Si Si Si O O Si Si O O O O O Si O O Si O O O O O O O Hf O Hf Hf O Hf Hf Hf O Hf O O O O O O O Hf Hf O Hf Hf O O O O Hf O O O Hf O O O O Hf O O O O O Hf O O O Hf Hf Hf O Hf O O O Hf Hf O O O O O O O O O O Hf Hf O O O Hf O O O O O Ca O O Ca W Ca Ca O O Ca O Ca O W O O", "tags": "11011101000011110100001111110101011001101010001011111001111110011000000121112121222212212121211121221121211211122111211112222122112212222121112211111111111111111111", "positions_angstrom": [[8.719, 4.418, 10.664], [3.009, -0.485, 12.883], [5.738, 10.232, 6.196], [6.643, 0.33, 11.147], [3.173, 1.609, 15.156], [4.482, 1.536, 10.513], [6.43, 6.566, 7.424], [1.974, 5.73, 11.325], [1.25, 0.537, 7.309], [0.655, 1.933, 5.189], [3.642, 8.702, 6.634], [6.142, 5.999, 8.946], [8.763, 5.418, 11.963], [5.281, 7.107, 9.85], [10.074, 1.196, 8.956], [6.001, 8.545, 9.988], [0.728, 7.141, 7.825], [2.255, 1.893, 9.293], [9.621, 7.134, 5.279], [8.644, 1.46, 8.164], [10.139, 5.967, 7.583], [3.02, 0.403, 5.516], [6.168, 6.966, 12.455], [0.164, 1.941, 12.035], [8.48, 9.029, 10.795], [9.081, 1.953, 11.554], [10.026, 6.434, 11.68], [-0.518, 3.077, 17.278], [0.461, 9.756, 5.084], [6.961, 9.256, 11.119], [0.999, 1.764, 8.346], [4.987, 6.585, 11.353], [2.16, 6.698, 7.173], [0.792, 7.338, 9.434], [6.606, 2.935, 11.315], [4.944, 6.432, 6.71], [1.363, 0.512, 5.693], [7.891, 2.463, 9.138], [0.285, 1.978, 13.621], [7.773, 0.113, 7.937], [3.464, 0.8, 9.533], [8.379, 9.39, 5.767], [8.707, 4.643, 13.353], [7.14, 9.61, 6.824], [4.124, 10.233, 6.574], [3.674, 7.267, 7.345], [5.442, 1.632, 13.156], [10.28, 2.947, 6.174], [0.918, 6.921, 11.06], [4.723, 9.6, 17.375], [2.046, 9.876, 11.702], [8.094, 2.947, 10.684], [0.994, 4.771, 13.704], [0.056, 8.493, 7.23], [9.87, 8.713, 5.777], [5.711, 1.567, 11.602], [0.788, 0.491, 11.494], [1.219, 8.436, 11.591], [5.865, 6.308, 13.862], [2.802, 4.691, 18.288], [0.837, 3.291, 11.397], [9.252, 5.818, 6.226], [8.962, 2.128, 6.712], [6.377, 8.589, 12.533], [1.702, 4.41, 12.296], [9.746, 4.379, 5.583], [3.961, 7.389, 8.94], [6.796, 8.162, 7.488], [7.65, 5.815, 6.632], [4.055, 0.388, 8.067], [0.745, 3.134, 7.489], [2.739, 10.001, 10.191], [4.653, 7.241, 22.654], [3.751, 6.544, 15.265], [4.303, 2.351, 16.775], [5.854, 7.075, 15.784], [4.652, 3.357, 24.127], [6.251, 9.573, 20.19], [2.903, 4.653, 23.757], [1.826, 2.936, 14.677], [1.153, 3.358, 24.13], [6.404, 9.904, 23.755], [9.903, 0.875, 22.369], [6.403, 3.404, 22.173], [-0.304, 4.375, 18.274], [4.656, 8.61, 24.125], [4.653, 0.55, 24.179], [5.961, 3.246, 15.556], [2.901, 3.403, 22.172], [3.003, 8.323, 19.885], [2.903, 9.904, 23.755], [5.664, 2.973, 18.065], [6.401, 4.654, 23.757], [1.007, 5.921, 18.831], [1.179, 4.594, 20.323], [1.319, 2.031, 20.524], [2.903, 0.876, 22.366], [7.428, 4.462, 18.997], [8.151, 7.24, 22.655], [9.906, 8.654, 22.169], [9.277, 9.591, 17.995], [1.27, 5.901, 16.484], [9.903, 9.901, 23.756], [5.145, 0.54, 16.751], [2.904, 6.126, 22.368], [5.76, 8.796, 18.362], [2.752, 7.12, 18.173], [1.153, 7.24, 22.653], [8.024, 8.244, 20.311], [9.921, 8.211, 15.467], [2.986, 3.586, 12.832], [8.153, 8.609, 24.126], [8.153, 0.55, 24.184], [6.382, 2.885, 19.956], [1.222, 7.31, 20.448], [1.349, 9.781, 19.882], [9.904, 3.401, 22.175], [-0.354, 3.112, 20.03], [9.979, 8.641, 19.779], [3.167, 3.724, 20.051], [8.851, 0.411, 15.372], [4.654, 1.99, 22.655], [2.904, 8.653, 22.17], [1.153, 5.799, 24.18], [4.653, 5.8, 24.182], [6.918, 4.304, 17.054], [1.153, 1.99, 22.657], [8.154, 3.359, 24.13], [4.619, 7.395, 20.565], [4.908, 4.54, 20.178], [8.149, 5.8, 24.183], [6.402, 6.126, 22.368], [9.941, 1.93, 18.382], [6.407, 8.654, 22.17], [1.153, 8.608, 24.124], [6.406, 0.878, 22.367], [1.154, 0.549, 24.183], [2.818, 0.713, 19.758], [9.902, 4.654, 23.759], [3.286, 4.066, 15.825], [4.261, 9.963, 20.462], [8.305, 2.46, 20.608], [8.155, 1.991, 22.658], [9.901, 6.126, 22.369], [4.618, 8.721, 16.016], [4.378, 2.075, 20.561], [6.61, 0.823, 19.602], [7.228, 8.666, 15.955], [10.24, 9.526, 9.913], [3.319, 9.777, 18.198], [-0.518, 7.13, 18.586], [4.932, 4.052, 13.816], [3.046, 5.785, 16.719], [6.185, 6.289, 19.526], [9.774, 5.839, 15.181], [7.484, 6.38, 11.763], [8.636, 3.368, 16.399], [4.467, 10.458, 14.413], [5.203, 5.82, 17.242], [8.257, 2.41, 14.395], [0.636, 3.02, 16.186], [8.853, 9.369, 16.25], [7.549, 5.978, 16.089], [3.058, 2.15, 18.375]]}, "run_times": ["melt and quench of 2 cells with the learned potential PET-MAD, 64 runs (164 atoms): 2,000 to 4,723 s each on 4 vCPUs (AMD EPYC, Intel Xeon).", "r²SCAN relaxation, 128 runs (164 atoms): 108 to 701 s each on 16 vCPUs (AMD EPYC, Intel Xeon).", "HSE06 single point, 4 runs (164 atoms): 412 to 460 s each on 16 vCPUs (AMD EPYC)."]}